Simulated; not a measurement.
{"material": "Al₀.₅₆₂₅Ga₀.₄₃₇₅P₀.₆₈₇₅Sb₀.₃₁₂₅/Si₀.₀₉₃₇₅Ge₀.₉₀₆₂₅ on Ge(110)", "family": "junctions between semiconductors of different families", "design": {"substrate": "Ge", "face": "110", "first": "Al0.5625Ga0.4375P0.6875Sb0.3125", "second": "Si0.09375Ge0.90625"}, "junction": "Al₀.₅₆₂₅Ga₀.₄₃₇₅P₀.₆₈₇₅Sb₀.₃₁₂₅/Si₀.₀₉₃₇₅Ge₀.₉₀₆₂₅ on Ge(110)", "substrate": "Ge", "face": "110", "method": "VASP. Each layer is strained to the substrate's lattice and relaxed in r²SCAN+rVV10. Its band edges are HSE06's, plus the shift that spin–orbit coupling gives the valence edge in r²SCAN. A superlattice of the two, relaxed in r²SCAN, lines them up. An alloy's conduction edge is the centre of its lowest unfolded valley. Its valence edge comes from the centre of its cell's three top levels, split again by the standard three-band formula, with its parents' calculated splitting under this strain and the cell's own strength of spin–orbit coupling.", "check_against_measurements": {"summary": "Against 14 measured junctions between families, the barrier for holes missed by 0.38 eV on average and by up to 0.75. Ten have germanium or its tin alloy as one side, six of them from one laboratory, and all ten steps came out too large in size. Only two join a III–V to a II–VI, and both came out about 0.2 eV too small. The other two, with silicon and copper chloride, came out 0.6 eV too small, and silicon-rich layers were left out of these rules after that was seen. Ten were measured on (001), where the offset depends on the interface's make-up, and all were calculated on (110). Barriers for electrons missed by 0.34 on average, their changes were no better than predicting none, and the gaps weren't scored.", "properties": {"barrier for holes": {"bar": "missed, with values 0.38 eV off on average against a bar of 0.34, though its error in a change is 0.17 where predicting no change has 0.49", "least_change_taken_as_resolved": "0.65 eV"}}, "failed": {"barrier for electrons": "an error in a change of 0.34 eV, against a bar of 0.17 and 0.33 for predicting no change"}}, "limits": "The atoms are at rest and the interfaces abrupt. Each layer is taken as coherent and uniform, whether or not it could be grown so. This method's gaps are mostly too small, by up to about 0.3 eV in cubic III–V compounds, 0.5 in cubic II–VI ones and 0.9 in ZnO, so it can close a narrow gap that is really open. Real interfaces between families mix and dope each other, which is left out. Against the centre of the top levels in cells of 256 atoms, in r²SCAN without spin–orbit coupling, an alloy's valence edge was mostly within 0.04 eV, but up to 0.12 too low in alloys of very unlike anions, whose highest, partly localised level lay up to 0.18 above it. The small cell also mixes the valleys, so the conduction edge can lie 0.3 eV above the cell's lowest level, and is then uncertain by about 0.1.", "definition": "A barrier is the step in energy that a carrier meets in passing from the first layer into the second, as the mean of the superlattice's two interfaces. For electrons it is the second layer's conduction edge less the first's, and for holes the first layer's valence edge less the second's.", "barriers_eV": {"HSE06": {"electrons": -0.102, "holes": -0.67}, "HSE06 with spin–orbit coupling": {"electrons": -0.102, "holes": -0.632}}, "alignment_as_calculated": "of type I, with both carriers in the second layer, though its smaller barrier is near enough to zero for the method's error to change the type", "first_layer": {"material": "Al0.5625Ga0.4375P0.6875Sb0.3125", "cell": "one special quasirandom structure of 32 atoms", "unstrained_a_by_Vegards_law_A": 5.666, "mean_strain_in_plane_percent": -0.28, "strain_along_growth_axis_percent": 0.14, "mean_tensile_stress_in_plane_GPa": -0.3, "mean_bond_lengths_A": {"Al–P": 2.391, "Al–Sb": 2.601, "Ga–P": 2.392, "Ga–Sb": 2.582}, "band_gap_eV": {"HSE06": 1.598, "HSE06 with spin–orbit coupling": 1.484}, "HSE06_valleys_above_conduction_edge_eV": {"X": [0.06, 0.06, 0.0], "Δ": [0.11, 0.11, 0.04], "L": [0.5, 0.48, 0.45, 0.52], "Γ": [0.71]}, "splitting_of_top_two_valence_bands_from_its_parents_under_this_strain_eV": 0.024, "small_cells_own_highest_level_above_the_valence_edge_eV": 0.108, "structure_before_relaxing": {"cell_A": [[7.99, 0.0, 0.0], [0.0, 11.3, 0.0], [0.0, 0.0, 8.027]], "symbols": ["Al", "P", "Al", "P", "Al", "P", "Ga", "P", "Al", "Sb", "Al", "Sb", "Ga", "Sb", "Ga", "P", "Al", "P", "Al", "Sb", "Ga", "P", "Ga", "P", "Ga", "P", "Al", "P", "Ga", "Sb", "Al", "P"], "positions_A": [[0.0, 0.0, 1.003], [0.0, 1.412, 3.01], [1.998, 2.825, 3.01], [1.998, 4.238, 1.003], [0.0, 0.0, 5.017], [0.0, 1.412, 7.023], [1.998, 2.825, 7.023], [1.998, 4.238, 5.017], [0.0, 5.65, 1.003], [0.0, 7.062, 3.01], [1.998, 8.475, 3.01], [1.998, 9.888, 1.003], [0.0, 5.65, 5.017], [0.0, 7.062, 7.023], [1.998, 8.475, 7.023], [1.998, 9.888, 5.017], [3.995, 0.0, 1.003], [3.995, 1.412, 3.01], [5.993, 2.825, 3.01], [5.993, 4.238, 1.003], [3.995, 0.0, 5.017], [3.995, 1.412, 7.023], [5.993, 2.825, 7.023], [5.993, 4.238, 5.017], [3.995, 5.65, 1.003], [3.995, 7.062, 3.01], [5.993, 8.475, 3.01], [5.993, 9.888, 1.003], [3.995, 5.65, 5.017], [3.995, 7.062, 7.023], [5.993, 8.475, 7.023], [5.993, 9.888, 5.017]]}, "structure_after_relaxing": {"cell_A": [[7.99, 0.0, 0.0], [0.0, 11.3, 0.0], [0.0, 0.0, 8.024]], "symbols": ["Al", "P", "Al", "P", "Al", "P", "Ga", "P", "Al", "Sb", "Al", "Sb", "Ga", "Sb", "Ga", "P", "Al", "P", "Al", "Sb", "Ga", "P", "Ga", "P", "Ga", "P", "Al", "P", "Ga", "Sb", "Al", "P"], "positions_A": [[-0.133, 0.158, 1.02], [0.006, 1.414, 3.051], [2.005, 2.757, 3.026], [2.059, 4.097, 1.028], [0.006, 0.027, 4.991], [-0.004, 1.411, 6.978], [2.028, 2.78, 7.001], [2.016, 4.119, 4.996], [0.192, 5.511, 0.999], [-0.008, 7.058, 3.053], [2.145, 8.49, 3.182], [2.006, 9.967, 1.014], [-0.022, 5.379, 5.006], [-0.026, 7.061, 6.968], [1.989, 8.629, 6.826], [2.015, 10.022, 4.966], [4.109, 0.185, 1.001], [3.989, 1.411, 3.054], [5.988, 2.667, 3.152], [5.977, 4.143, 1.011], [3.977, 0.049, 5.015], [4.001, 1.408, 6.973], [5.969, 2.72, 6.866], [5.966, 4.114, 4.982], [3.868, 5.656, 1.144], [4.004, 7.04, 3.083], [5.851, 8.594, 3.023], [5.962, 10.016, 1.042], [4.01, 5.497, 4.922], [3.999, 7.064, 6.993], [5.977, 8.753, 7.027], [5.965, 10.005, 4.989]]}}, "second_layer": {"material": "Si0.09375Ge0.90625", "cell": "one special quasirandom structure of 32 atoms", "unstrained_a_by_Vegards_law_A": 5.63, "mean_strain_in_plane_percent": 0.36, "strain_along_growth_axis_percent": -0.21, "mean_tensile_stress_in_plane_GPa": 0.7, "mean_bond_lengths_A": {"Ge–Ge": 2.449, "Si–Ge": 2.413, "Si–Si": 2.373}, "band_gap_eV": {"HSE06": 0.825, "HSE06 with spin–orbit coupling": 0.749}, "HSE06_valleys_above_conduction_edge_eV": {"L": [0.02, 0.0, 0.06, 0.07], "Δ": [0.18, 0.18, 0.19], "Γ": [0.26], "X": [0.32, 0.34, 0.31]}, "splitting_of_top_two_valence_bands_from_its_parents_under_this_strain_eV": 0.029, "small_cells_own_highest_level_above_the_valence_edge_eV": 0.006, "structure_before_relaxing": {"cell_A": [[7.99, 0.0, 0.0], [0.0, 11.3, 0.0], [0.0, 0.0, 7.945]], "symbols": ["Si", "Si", "Ge", "Ge", "Ge", "Ge", "Si", "Ge", "Ge", "Ge", "Ge", "Ge", "Ge", "Ge", "Ge", "Ge", "Ge", "Ge", "Ge", "Ge", "Ge", "Ge", "Ge", "Ge", "Ge", "Ge", "Ge", "Ge", "Ge", "Ge", "Ge", "Ge"], "positions_A": [[0.0, 0.0, 0.993], [0.0, 1.412, 2.979], [1.998, 2.825, 2.979], [1.998, 4.238, 0.993], [0.0, 0.0, 4.966], [0.0, 1.412, 6.952], [1.998, 2.825, 6.952], [1.998, 4.238, 4.966], [0.0, 5.65, 0.993], [0.0, 7.062, 2.979], [1.998, 8.475, 2.979], [1.998, 9.888, 0.993], [0.0, 5.65, 4.966], [0.0, 7.062, 6.952], [1.998, 8.475, 6.952], [1.998, 9.888, 4.966], [3.995, 0.0, 0.993], [3.995, 1.412, 2.979], [5.993, 2.825, 2.979], [5.993, 4.238, 0.993], [3.995, 0.0, 4.966], [3.995, 1.412, 6.952], [5.993, 2.825, 6.952], [5.993, 4.238, 4.966], [3.995, 5.65, 0.993], [3.995, 7.062, 2.979], [5.993, 8.475, 2.979], [5.993, 9.888, 0.993], [3.995, 5.65, 4.966], [3.995, 7.062, 6.952], [5.993, 8.475, 6.952], [5.993, 9.888, 4.966]]}, "structure_after_relaxing": {"cell_A": [[7.99, 0.0, 0.0], [0.0, 11.3, 0.0], [0.0, 0.0, 7.946]], "symbols": ["Si", "Si", "Ge", "Ge", "Ge", "Ge", "Si", "Ge", "Ge", "Ge", "Ge", "Ge", "Ge", "Ge", "Ge", "Ge", "Ge", "Ge", "Ge", "Ge", "Ge", "Ge", "Ge", "Ge", "Ge", "Ge", "Ge", "Ge", "Ge", "Ge", "Ge", "Ge"], "positions_A": [[0.004, 0.025, 1.015], [0.001, 1.393, 2.954], [1.967, 2.795, 2.975], [1.994, 4.211, 0.97], [0.004, 0.026, 4.944], [0.027, 1.415, 6.98], [1.993, 2.818, 6.956], [1.989, 4.205, 4.988], [0.005, 5.642, 0.989], [0.005, 7.058, 2.98], [1.993, 8.479, 2.976], [1.966, 9.918, 0.998], [0.005, 5.641, 4.97], [-0.0, 7.065, 6.952], [1.988, 8.486, 6.957], [1.992, 9.895, 4.962], [3.99, 0.004, 0.99], [3.995, 1.415, 2.979], [6.024, 2.794, 2.975], [5.997, 4.234, 0.996], [3.99, 0.004, 4.97], [3.968, 1.437, 6.953], [5.997, 2.817, 6.956], [6.002, 4.227, 4.962], [3.991, 5.636, 0.993], [3.991, 7.064, 2.975], [5.997, 8.479, 2.976], [6.023, 9.924, 0.994], [3.991, 5.635, 4.966], [3.995, 7.071, 6.957], [6.002, 8.486, 6.957], [5.997, 9.902, 4.967]]}}, "superlattice_before_relaxing": {"cell_A": [[7.99, 0.0, 0.0], [0.0, 11.3, 0.0], [0.0, 0.0, 31.939]], "symbols": ["Al", "P", "Al", "P", "Al", "P", "Ga", "P", "Al", "Sb", "Al", "Sb", "Ga", "Sb", "Ga", "P", "Al", "P", "Al", "Sb", "Ga", "P", "Ga", "P", "Ga", "P", "Al", "P", "Ga", "Sb", "Al", "P", "Al", "P", "Al", "P", "Al", "P", "Ga", "P", "Al", "Sb", "Al", "Sb", "Ga", "Sb", "Ga", "P", "Al", "P", "Al", "Sb", "Ga", "P", "Ga", "P", "Ga", "P", "Al", "P", "Ga", "Sb", "Al", "P", "Si", "Si", "Ge", "Ge", "Ge", "Ge", "Si", "Ge", "Ge", "Ge", "Ge", "Ge", "Ge", "Ge", "Ge", "Ge", "Ge", "Ge", "Ge", "Ge", "Ge", "Ge", "Ge", "Ge", "Ge", "Ge", "Ge", "Ge", "Ge", "Ge", "Ge", "Ge", "Si", "Si", "Ge", "Ge", "Ge", "Ge", "Si", "Ge", "Ge", "Ge", "Ge", "Ge", "Ge", "Ge", "Ge", "Ge", "Ge", "Ge", "Ge", "Ge", "Ge", "Ge", "Ge", "Ge", "Ge", "Ge", "Ge", "Ge", "Ge", "Ge", "Ge", "Ge"], "positions_A": [[7.857, 0.158, 1.02], [0.006, 1.414, 3.051], [2.005, 2.757, 3.026], [2.059, 4.097, 1.028], [0.006, 0.027, 4.991], [7.986, 1.411, 6.978], [2.028, 2.78, 7.001], [2.016, 4.119, 4.996], [0.192, 5.511, 0.999], [7.982, 7.058, 3.053], [2.145, 8.49, 3.182], [2.006, 9.967, 1.014], [7.968, 5.379, 5.006], [7.965, 7.061, 6.968], [1.989, 8.629, 6.826], [2.015, 10.022, 4.966], [4.109, 0.185, 1.001], [3.989, 1.411, 3.054], [5.988, 2.667, 3.152], [5.977, 4.143, 1.011], [3.977, 0.049, 5.015], [4.001, 1.408, 6.973], [5.969, 2.72, 6.866], [5.966, 4.114, 4.982], [3.868, 5.656, 1.144], [4.004, 7.04, 3.083], [5.851, 8.594, 3.023], [5.962, 10.016, 1.042], [4.01, 5.497, 4.922], [3.999, 7.064, 6.993], [5.977, 8.753, 7.027], [5.965, 10.005, 4.989], [7.857, 0.158, 9.044], [0.006, 1.414, 11.075], [2.005, 2.757, 11.05], [2.059, 4.097, 9.052], [0.006, 0.027, 13.015], [7.986, 1.411, 15.002], [2.028, 2.78, 15.025], [2.016, 4.119, 13.02], [0.192, 5.511, 9.022], [7.982, 7.058, 11.077], [2.145, 8.49, 11.206], [2.006, 9.967, 9.038], [7.968, 5.379, 13.03], [7.965, 7.061, 14.992], [1.989, 8.629, 14.85], [2.015, 10.022, 12.99], [4.109, 0.185, 9.025], [3.989, 1.411, 11.078], [5.988, 2.667, 11.176], [5.977, 4.143, 9.035], [3.977, 0.049, 13.039], [4.001, 1.408, 14.997], [5.969, 2.72, 14.89], [5.966, 4.114, 13.006], [3.868, 5.656, 9.168], [4.004, 7.04, 11.107], [5.851, 8.594, 11.047], [5.962, 10.016, 9.066], [4.01, 5.497, 12.945], [3.999, 7.064, 15.016], [5.977, 8.753, 15.051], [5.965, 10.005, 13.013], [0.004, 0.025, 17.063], [0.001, 1.393, 19.002], [1.967, 2.795, 19.023], [1.994, 4.211, 17.018], [0.004, 0.026, 20.991], [0.027, 1.415, 23.027], [1.993, 2.818, 23.004], [1.989, 4.205, 21.036], [0.005, 5.642, 17.037], [0.005, 7.058, 19.027], [1.993, 8.479, 19.024], [1.966, 9.918, 17.046], [0.005, 5.641, 21.018], [7.99, 7.065, 23.0], [1.988, 8.486, 23.005], [1.992, 9.895, 21.01], [3.99, 0.004, 17.037], [3.995, 1.415, 19.027], [6.024, 2.794, 19.022], [5.997, 4.234, 17.044], [3.99, 0.004, 21.018], [3.968, 1.437, 23.001], [5.997, 2.817, 23.004], [6.002, 4.227, 21.009], [3.991, 5.636, 17.041], [3.991, 7.064, 19.023], [5.997, 8.479, 19.024], [6.023, 9.924, 17.041], [3.991, 5.635, 21.014], [3.995, 7.071, 23.005], [6.002, 8.486, 23.005], [5.997, 9.902, 21.014], [0.004, 0.025, 25.008], [0.001, 1.393, 26.948], [1.967, 2.795, 26.968], [1.994, 4.211, 24.963], [0.004, 0.026, 28.937], [0.027, 1.415, 30.973], [1.993, 2.818, 30.95], [1.989, 4.205, 28.982], [0.005, 5.642, 24.982], [0.005, 7.058, 26.973], [1.993, 8.479, 26.969], [1.966, 9.918, 24.992], [0.005, 5.641, 28.963], [7.99, 7.065, 30.946], [1.988, 8.486, 30.95], [1.992, 9.895, 28.956], [3.99, 0.004, 24.983], [3.995, 1.415, 26.972], [6.024, 2.794, 26.968], [5.997, 4.234, 24.99], [3.99, 0.004, 28.963], [3.968, 1.437, 30.946], [5.997, 2.817, 30.949], [6.002, 4.227, 28.955], [3.991, 5.636, 24.987], [3.991, 7.064, 26.969], [5.997, 8.479, 26.969], [6.023, 9.924, 24.987], [3.991, 5.635, 28.959], [3.995, 7.071, 30.95], [6.002, 8.486, 30.95], [5.997, 9.902, 28.96]]}, "superlattice_after_relaxing": {"cell_A": [[7.99, 0.0, 0.0], [0.0, 11.3, 0.0], [0.0, 0.0, 31.939]], "symbols": ["Al", "P", "Al", "P", "Al", "P", "Ga", "P", "Al", "Sb", "Al", "Sb", "Ga", "Sb", "Ga", "P", "Al", "P", "Al", "Sb", "Ga", "P", "Ga", "P", "Ga", "P", "Al", "P", "Ga", "Sb", "Al", "P", "Al", "P", "Al", "P", "Al", "P", "Ga", "P", "Al", "Sb", "Al", "Sb", "Ga", "Sb", "Ga", "P", "Al", "P", "Al", "Sb", "Ga", "P", "Ga", "P", "Ga", "P", "Al", "P", "Ga", "Sb", "Al", "P", "Si", "Si", "Ge", "Ge", "Ge", "Ge", "Si", "Ge", "Ge", "Ge", "Ge", "Ge", "Ge", "Ge", "Ge", "Ge", "Ge", "Ge", "Ge", "Ge", "Ge", "Ge", "Ge", "Ge", "Ge", "Ge", "Ge", "Ge", "Ge", "Ge", "Ge", "Ge", "Si", "Si", "Ge", "Ge", "Ge", "Ge", "Si", "Ge", "Ge", "Ge", "Ge", "Ge", "Ge", "Ge", "Ge", "Ge", "Ge", "Ge", "Ge", "Ge", "Ge", "Ge", "Ge", "Ge", "Ge", "Ge", "Ge", "Ge", "Ge", "Ge", "Ge", "Ge"], "positions_A": [[7.838, 0.028, 1.101], [0.004, 1.333, 3.091], [2.003, 2.682, 3.019], [2.049, 4.107, 1.039], [0.005, -0.043, 5.032], [7.989, 1.333, 7.011], [2.028, 2.698, 7.003], [2.018, 4.028, 4.994], [0.187, 5.552, 0.884], [7.988, 6.965, 3.052], [2.148, 8.391, 3.231], [2.014, 9.863, 1.06], [7.971, 5.287, 5.005], [7.968, 6.979, 6.97], [1.993, 8.55, 6.846], [2.016, 9.954, 4.99], [4.133, 0.076, 1.073], [3.992, 1.331, 3.093], [5.989, 2.6, 3.141], [5.971, 4.183, 1.044], [3.983, -0.02, 5.054], [4.003, 1.334, 7.006], [5.974, 2.641, 6.894], [5.969, 4.022, 4.994], [3.858, 5.714, 1.044], [4.0, 6.949, 3.096], [5.848, 8.482, 3.079], [5.958, 9.858, 1.103], [4.011, 5.401, 4.917], [4.002, 6.98, 6.984], [5.98, 8.669, 7.02], [5.968, 9.935, 5.005], [7.861, 0.073, 9.065], [0.009, 1.338, 11.089], [2.006, 2.674, 11.013], [2.054, 4.026, 9.034], [0.009, -0.067, 13.016], [7.988, 1.336, 15.009], [2.006, 2.732, 14.995], [2.024, 4.018, 12.964], [0.193, 5.446, 9.044], [7.981, 6.98, 11.12], [2.147, 8.412, 11.243], [2.007, 9.879, 9.068], [7.984, 5.263, 13.055], [7.987, 6.992, 14.984], [1.984, 8.644, 15.007], [2.025, 9.931, 13.043], [4.111, 0.097, 9.041], [3.992, 1.337, 11.08], [5.991, 2.593, 11.209], [5.982, 4.071, 9.064], [3.983, -0.016, 13.045], [3.996, 1.369, 15.001], [5.983, 2.723, 15.052], [5.965, 4.018, 13.064], [3.865, 5.577, 9.163], [4.003, 6.959, 11.1], [5.847, 8.51, 10.996], [5.966, 9.934, 9.041], [4.002, 5.407, 12.936], [3.993, 7.025, 14.975], [6.002, 8.667, 14.9], [5.964, 9.941, 12.913], [-0.001, 0.149, 17.004], [0.002, 1.482, 18.975], [1.965, 2.867, 19.046], [1.987, 4.186, 16.995], [0.004, 0.088, 20.951], [0.026, 1.495, 22.992], [1.992, 2.902, 23.008], [1.988, 4.3, 21.044], [-0.002, 5.6, 17.165], [0.0, 7.15, 19.036], [1.99, 8.578, 18.965], [1.947, 10.029, 16.984], [0.001, 5.74, 21.025], [7.988, 7.151, 23.003], [1.987, 8.567, 22.985], [1.991, 9.957, 20.979], [3.995, 0.086, 17.003], [3.993, 1.502, 19.003], [6.025, 2.862, 19.042], [6.003, 4.186, 17.014], [3.987, 0.066, 20.981], [3.965, 1.517, 22.966], [5.994, 2.899, 22.976], [5.998, 4.323, 20.999], [3.996, 5.578, 17.14], [3.993, 7.155, 19.007], [5.998, 8.585, 18.963], [6.043, 10.025, 16.951], [3.99, 5.738, 21.013], [3.994, 7.157, 23.011], [6.0, 8.573, 23.014], [5.995, 9.967, 20.996], [0.006, 0.119, 24.989], [-0.0, 1.474, 26.937], [1.965, 2.878, 27.014], [1.993, 4.283, 24.987], [0.013, 0.13, 28.942], [0.023, 1.471, 31.01], [2.011, 2.879, 31.014], [1.981, 4.303, 29.044], [0.001, 5.715, 24.966], [0.003, 7.144, 26.938], [1.99, 8.565, 26.923], [1.965, 10.012, 24.957], [-0.008, 5.748, 28.925], [8.0, 7.095, 30.945], [1.988, 8.487, 30.785], [1.987, 9.995, 28.89], [3.987, 0.098, 24.965], [3.995, 1.495, 26.969], [6.024, 2.872, 26.932], [5.994, 4.308, 24.961], [3.98, 0.089, 28.968], [3.97, 1.472, 30.983], [5.983, 2.814, 30.774], [6.003, 4.329, 28.887], [3.991, 5.715, 24.989], [3.989, 7.152, 26.969], [5.998, 8.571, 27.006], [6.022, 10.019, 25.005], [3.997, 5.722, 28.959], [3.974, 7.104, 30.983], [5.991, 8.533, 31.023], [6.0, 9.997, 29.025]]}, "run_times": ["r²SCAN+rVV10 relaxation of a strained layer in VASP, 2 runs (32 atoms): 1,492 to 2,085 s each on 16 vCPUs (AMD EPYC).", "r²SCAN and HSE06 levels of a strained layer in VASP, 2 runs (32 atoms): 1,099 to 5,006 s each on 16 vCPUs (AMD EPYC).", "r²SCAN levels of a strained layer, without and with spin–orbit coupling, in VASP, 2 runs (32 atoms): 637 to 1,039 s each on 16 vCPUs (AMD EPYC).", "r²SCAN relaxation of the superlattice in VASP (128 atoms): 2,555 s on 60 vCPUs (AMD EPYC)."]}